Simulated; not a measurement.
{"formula": "Na4CdGe2Se6", "space_group": "C2", "property": "electric field gradients and quadrupole couplings", "method": {"name": "r²SCAN", "program": "dft", "known_error": "In our tests on 74 crystals, 83 quadrupole couplings of various elements lay typically 10% from the measured ones, and within 25% four times in five, though small ones can be far off."}, "notes": ["The gradients are for atoms at rest. Vzz is the tensor's principal value of largest size. A coupling is the size of eQVzz/h, for the isotope's tabulated quadrupole moment Q (Stone, IAEA, INDC(NDS)-0833, 2021). A site's number counts its element's sites in the structure's order.", "The remaining notes are on the crystal's structure and ground state.", "The gap in r²SCAN is typically 20 to 30% too narrow, by our tests."], "caution": "Some of these results are doubtful; see the notes after them.", "structure": {"cell": {"a": 7.839, "b": 12.082, "c": 7.104, "beta": 106.97}, "sites": [["Na", "2a", 0, 0, 0], ["Na", "2a", 0, 0.3085, 0], ["Na", "2a", 0, 0.6666, 0], ["Na", "2b", 0, 0.8419, 0.5], ["Cd", "2b", 0, 0.4764, 0.5], ["Ge", "4c", 0.1611, 0.1591, 0.5564], ["Se", "4c", 0.2342, 0.5015, 0.2494], ["Se", "4c", 0.2337, 0.6511, 0.7215], ["Se", "4c", 0.2381, 0.3248, 0.7422]], "relaxed_in": "r²SCAN", "starting_structure": "a guess, made by putting other elements into another crystal's structure, and relaxing or resizing it with learned potentials"}, "values": {"sites": {"Na1": {"Vzz_1e21_V_per_m2": 0.36, "asymmetry": 0.49, "Vzz_axis": "along b", "isotope": "23Na", "quadrupole_coupling_size_MHz": 0.896, "highest_NQR_line_MHz": 0.466}, "Na2": {"Vzz_1e21_V_per_m2": -0.79, "asymmetry": 0.47, "Vzz_axis": "towards a neighbouring Se", "isotope": "23Na", "quadrupole_coupling_size_MHz": 1.99, "highest_NQR_line_MHz": 1.03}, "Na3": {"Vzz_1e21_V_per_m2": 0.81, "asymmetry": 0.1, "Vzz_axis": "towards a neighbouring Se", "isotope": "23Na", "quadrupole_coupling_size_MHz": 2.03, "highest_NQR_line_MHz": 1.02}, "Na4": {"Vzz_1e21_V_per_m2": -0.21, "asymmetry": 0.79, "Vzz_axis": "at 46° to its shortest bond (to Se)", "isotope": "23Na", "quadrupole_coupling_size_MHz": 0.523, "highest_NQR_line_MHz": 0.287}, "Cd": {"Vzz_1e21_V_per_m2": -1.78, "asymmetry": 0.98}, "Ge": {"Vzz_1e21_V_per_m2": -5.72, "asymmetry": 0.14, "isotope": "73Ge", "quadrupole_coupling_size_MHz": 27.1, "highest_NQR_line_MHz": 4.51}, "Se1": {"Vzz_1e21_V_per_m2": 31.5, "asymmetry": 0.42}, "Se2": {"Vzz_1e21_V_per_m2": 30.7, "asymmetry": 0.36}, "Se3": {"Vzz_1e21_V_per_m2": 29.4, "asymmetry": 0.54}}}, "ground_state": {"method": "r²SCAN", "program": "dft", "energy_above_hull_meV_per_atom": 1, "magnetic_order": "none"}, "notes_on_the_results": {"notes": ["Where the asymmetry is near 1, Vzz's sign and axis say little."]}, "run_times": {"this_property": ["r²SCAN single point with electric field gradients (13 atoms, 120 k-points): 51 s on 4 vCPUs (Intel Xeon)."]}}